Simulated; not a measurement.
{"formula": "Y2CoNi3P4", "space_group": "P-4m2", "property": "orbital make-up of the electronic states", "method": {"name": "r²SCAN, with Löwdin's projections of the states", "program": "our DFT code", "known_error": "In our tests on 61 crystals, our DFT code and VASP agreed within 0.05 eV on a centre and 1 point on a share nine times in ten, but another choice of orbitals often changes a share by 10 to 60% of itself, and typically moves a centre by 0.1 eV, or by 0.3 for an early metal's d and 0.7 for a metal's p."}, "notes": ["Our DFT code projects the states on free atoms' orbitals, made orthogonal by Löwdin's method, and our own script averages over energy, so counts and shares are approximate.", "A shell's centre is the mean energy of the middle 80% of its filled states, over all its element's atoms, and its marks are the means around their 10% and 90% points. Its count includes its share of the bonds, so a formally empty shell has one too.", "Energies are from the Fermi level, and states are counted down to −12 eV, or −17 for Y 4d and P 3p. A shell may have gaps between its marks, so its centre is a mean and needn't be a level. Weight in a distant band can pull a mark far out, and the centre too.", "Densities of states are of both spins, and are converged to about 5%, except beside narrow peaks and in dips. Those at the Fermi level are averaged over about 0.1 eV, so beside a steep edge they take in its tail.", "The rest of the states lies in shells that aren't named, such as most elements' outer s, or in no orbital, as between the atoms. Most metals' empty p shells aren't projected on, so their neighbours' counts and shares take in part of that weight.", "The d shell of Y is wide enough to take in part of the neighbours' states, so its weight in the filled states and at the Fermi level can be too high.", "The remaining notes are on the crystal's structure and ground state.", "r²SCAN puts the magnetic metals Cr, Fe and Co too low in energy beside many of their compounds, so one that has been made can seem unstable, most of all where that element is among its competing phases.", "r²SCAN can give a metal moments that are too large, or that the real one lacks, and can choose the wrong order."], "caution": "The crystal's structure or ground state is in some doubt; see the notes after the results.", "values": {"filled_shells": {"Y 4d": {"electrons_per_atom": 2.3, "centre_eV": -3.66, "lower_mark_eV": null, "upper_mark_eV": -0.7}, "Co 3d": {"electrons_per_atom": 7.9, "centre_eV": -2.41, "lower_mark_eV": -4.7, "upper_mark_eV": -0.9}, "Ni 3d": {"electrons_per_atom": 8.8, "centre_eV": -2.9, "lower_mark_eV": -5.1, "upper_mark_eV": -1.4}, "P 3p": {"electrons_per_atom": 3.7, "centre_eV": -4.95, "lower_mark_eV": -7.4, "upper_mark_eV": -1.6}}, "states_at_the_fermi_level_per_eV_per_atom": 0.2, "mean_states_per_eV_per_atom_in_ranges_from_the_fermi_level": {"−1.5 to 0 eV": 0.55, "−0.3 to 0 eV": 0.27, "0 to 0.3 eV": 0.21, "0 to 1.5 eV": 0.35}, "shares_at_the_fermi_level_percent": {"Ni 3d": 30, "P 3p": 28, "Y 4d": 21, "Co 3d": 12, "the rest": 10}, "states_at_the_fermi_level_per_eV_per_atom_of_its_element": {"Y 4d": 0.21, "Co 3d": 0.23, "Ni 3d": 0.2, "P 3p": 0.14}}, "structure": {"cell": {"a": 3.941, "c": 9.112}, "sites": [["Y", "2g", 0, 0.5, 0.252], ["Co", "1a", 0, 0, 0], ["Ni", "1b", 0.5, 0.5, 0], ["Ni", "2g", 0, 0.5, 0.6168], ["P", "1c", 0.5, 0.5, 0.5], ["P", "1d", 0, 0, 0.5], ["P", "2g", 0, 0.5, 0.8668]], "relaxed_in": "r²SCAN", "starting_structure": "a calculated one from the Alexandria database"}, "ground_state": {"method": "r²SCAN", "program": "our DFT code", "energy_above_hull_meV_per_atom": 40, "magnetic_order": "ferromagnetic", "kind_of_order_is_decided_in_this_method": false}, "notes_on_the_results": {"notes": ["Part of Y 4d lies far down, among the s bands, which pull its lower mark down to −10.3 eV, so that isn't given as a value.", "Within 1.5 eV of the Fermi level the density of states, per eV and atom and averaged over about 0.1 eV, is highest (0.98) at −1.40 eV. Within 1.5 eV of the Fermi level it is lowest (0.20) at the Fermi level.", "The remaining notes are on the crystal's structure and ground state.", "The magnetic order is undecided, since the lowest states are too close to rank with confidence."]}, "run_times": {"this_property": ["Our DFT code, r²SCAN single point with density of states (10 atoms, 324 k-points, 2,312-point k-mesh for the density of states, spin-polarised): 54 s on 16 vCPUs (AMD EPYC)."]}}